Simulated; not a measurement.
{"material": "VPt₃ on GaAs(001)", "family": "metallic compounds on III–V and II–VI semiconductors", "design": {"semiconductor": "GaAs", "face": "(001)", "contact": "VPt3"}, "name": "VPt₃ on GaAs(001)", "semiconductor": "GaAs", "semiconductor_face": "(001)", "contact": "VPt3", "contact_structure": "relaxed from COD 2311011", "contact_space_group": "I4/mmm", "spin": "none, so any magnetic order is left out", "terminating_element": null, "segregated_element": null, "method": "Periodic cells of alternating semiconductor and contact, each with two interfaces and its own orientation of the contact, which takes the strain. The learned potential PET-MAD chose each cell's endings and arrangement. Our DFT code then relaxed all but the semiconductor's middle in r²SCAN (PAW, 480 eV). A barrier joins r²SCAN's Fermi level to the bulk's HSE06 band edges through the electrostatic potential in that middle, with spin–orbit coupling in the valence edge. It and the interface energy are means of the cell's two interfaces. The interface energy is against the bulk semiconductor and the strained contact, whose strain energy is the learned potential's, at the chemical potentials given, which are in the middle of any range that is left free, and against the pure element for any added atoms. That with no reservoir has each cell at the potentials that favour it least, of those that the two crystals allow. A relaxation has settled once its forces are under 0.12 eV/Å and the next step promises under 0.03 eV, or once they are under 0.35 eV/Å and two steps have gained under 0.03 eV.", "check_against_measurements": {"summary": "This method failed its comparison with measurements on such contacts. Against 47 published barriers of cleanly laid contacts on III–V crystals, nearly all pure metals and two on an antimony-covered face, it was 0.30 eV off (root mean square), and 0.19 eV too low on average. The difference between two contacts on one crystal was 0.22 eV off, which is worse than the 0.17 eV of predicting none, though the difference between two semiconductors under one metal did beat that. These compounds, the ordered alloys and interface energies are unchecked. So these values are this method's, and aren't known to be a real contact's.", "properties": {}}, "notes": ["arsenic's chemical potential is against its layers as r²SCAN relaxed them, which lie much further apart than in grey arsenic", "every interface is clean and at 0 K; the search lets the outer 3 to 4 Å of each crystal mix, which for a reactive metal can take up most or all of the contact, as that may be only 11 Å thick", "the search is short and can miss the lowest arrangement, and the barriers have no image lowering or band bending", "the k-mesh is shifted to leave out the zone's centre, so states at a band's very edge aren't sampled; a negative barrier means that the Fermi level lies in the band, and its size is rough", "VASP supplied the band edges' small steps from the k-mesh to the true extrema, and the spin–orbit shift"], "caution": "Some of these results are doubtful; see the notes after them.", "electron_barrier_eV": 0.68, "hole_barrier_eV": 0.55, "hse06_band_gap_eV": 1.23, "interface_energy_J_per_m2": 0.52, "interface_energy_with_no_reservoir_J_per_m2": 0.94, "values_are": "means over the cells", "cells_without_a_result": 0, "barrier_standard_error_eV": 0.1, "barrier_standard_error_is": "from these cells' scatter", "chemical_potentials_against_the_elements_eV": {"Ga": -0.45, "As": -0.45, "V": -0.98, "Pt": -0.33}, "cells": [{"contact_face": "(001)", "contact_strains_percent": [3.7, 3.7], "area_angstrom2": 64.3, "formula": "As28Ga32Pt44V12", "electron_barrier_eV": 0.77, "hole_barrier_eV": 0.45, "interface_energy_J_per_m2": 0.28, "k_mesh": [4, 4, 1], "largest_force_eV_per_angstrom": 0.033, "relaxation_settled": true, "thickest_mixed_layer_angstrom": 0.0, "contact_atoms": 56, "contact_atoms_over_3.6_angstrom_from_the_semiconductors": 32, "structure_from_the_learned_potential": {"lattice_angstrom": [[8.019, 0.0, 0.0], [0.0, 8.019, 0.0], [1.987, 2.023, 34.701]], "species": ["Pt", "Pt", "Pt", "Pt", "V", "V", "V", "V", "Pt", "Pt", "Pt", "Pt", "Pt", "Pt", "Pt", "Pt", "Ga", "Ga", "Ga", "Ga", "As", "As", "As", "As", "Ga", "Ga", "Ga", "Ga", "As", "As", "As", "As", "Ga", "Ga", "Ga", "Ga", "As", "As", "As", "As", "Ga", "Ga", "Ga", "Ga", "As", "As", "As", "As", "Ga", "Ga", "Ga", "Ga", "As", "As", "As", "As", "Ga", "Ga", "Ga", "Ga", "As", "As", "As", "As", "Ga", "Ga", "Ga", "Ga", "As", "As", "As", "As", "Ga", "Ga", "Ga", "Ga", "Pt", "Pt", "Pt", "Pt", "Pt", "Pt", "Pt", "Pt", "V", "V", "V", "V", "Pt", "Pt", "Pt", "Pt", "Pt", "Pt", "Pt", "Pt", "Pt", "Pt", "Pt", "Pt", "V", "V", "V", "V", "Pt", "Pt", "Pt", "Pt", "Pt", "Pt", "Pt", "Pt", "Pt", "Pt", "Pt", "Pt"], "cartesian_positions_angstrom": [[6.018, 6.007, -13.552], [2.009, 1.997, -13.552], [2.011, 6.002, -13.552], [6.02, 1.992, -13.552], [4.023, 8.01, -13.544], [4.018, 4.003, -13.544], [0.007, 8.011, -13.544], [0.014, 4.0, -13.544], [6.021, 4.0, -11.737], [2.012, 8.01, -11.736], [2.011, 4.0, -11.73], [6.022, 8.01, -11.73], [4.016, 1.995, -11.675], [0.007, 6.005, -11.675], [4.017, 6.005, -11.674], [0.007, 1.996, -11.674], [6.022, 6.003, -10.035], [2.013, 1.994, -10.035], [2.012, 6.008, -10.035], [6.021, 1.998, -10.035], [6.016, 8.011, -8.526], [2.007, 4.001, -8.526], [6.016, 4.001, -8.524], [2.006, 8.011, -8.524], [0.001, -0.001, -7.098], [0.003, 4.008, -7.098], [4.011, 4.009, -7.097], [4.012, -0.001, -7.097], [4.011, 6.012, -5.676], [4.011, 2.003, -5.676], [8.02, 6.012, -5.676], [8.02, 2.003, -5.676], [6.015, 2.005, -4.253], [6.015, 6.015, -4.253], [2.005, 2.005, -4.253], [2.005, 6.015, -4.253], [6.015, 4.01, -2.835], [6.015, 0.0, -2.835], [2.005, 4.01, -2.835], [2.005, 0.0, -2.835], [0.0, 0.0, -1.418], [0.0, 4.01, -1.418], [4.01, 0.0, -1.418], [4.01, 4.01, -1.418], [0.0, 2.005, 0.0], [0.0, 6.015, 0.0], [4.01, 2.005, 0.0], [4.01, 6.015, 0.0], [2.005, 6.015, 1.418], [2.005, 2.005, 1.418], [6.015, 6.015, 1.418], [6.015, 2.005, 1.418], [2.005, 0.0, 2.835], [2.005, 4.01, 2.835], [6.015, 0.0, 2.835], [6.015, 4.01, 2.835], [4.01, 4.01, 4.253], [4.01, 0.0, 4.253], [8.019, 4.01, 4.253], [8.019, 0.0, 4.253], [4.009, 6.014, 5.677], [4.009, 2.004, 5.677], [8.018, 6.014, 5.677], [8.018, 2.004, 5.677], [6.013, 6.016, 7.098], [2.003, 2.006, 7.098], [2.004, 6.014, 7.098], [6.013, 2.004, 7.098], [1.999, 8.019, 8.524], [6.009, 4.009, 8.524], [6.009, 8.019, 8.527], [1.999, 4.009, 8.528], [-0.006, 0.011, 10.039], [8.008, 4.021, 10.039], [3.998, 0.011, 10.039], [4.004, 4.02, 10.039], [8.009, 2.016, 11.679], [3.999, 6.026, 11.679], [3.999, 2.016, 11.68], [8.009, 6.026, 11.68], [1.995, 4.023, 11.733], [6.005, 0.014, 11.734], [1.995, 0.014, 11.742], [6.005, 4.024, 11.742], [1.998, 2.019, 13.546], [6.007, 6.028, 13.546], [1.999, 6.022, 13.547], [6.009, 2.012, 13.547], [3.993, 4.019, 13.556], [8.003, 0.009, 13.556], [8.01, 4.017, 13.556], [4.0, 0.008, 13.556], [6.003, 4.019, 15.453], [6.003, 0.01, 15.457], [1.994, 4.019, 15.457], [1.994, 0.009, 15.454], [8.008, 6.022, 15.459], [8.008, 2.013, 15.461], [3.998, 6.022, 15.461], [3.998, 2.013, 15.459], [4.001, 0.01, 17.351], [4.003, 4.018, 17.351], [8.013, 0.008, 17.351], [8.011, 4.019, 17.351], [6.002, 6.023, 17.353], [6.0, 2.016, 17.353], [1.99, 6.026, 17.353], [1.992, 2.013, 17.353], [3.998, 6.023, 19.249], [3.999, 2.013, 19.252], [8.008, 6.023, 19.252], [8.008, 2.013, 19.249], [6.003, 0.008, 19.246], [6.003, 4.018, 19.248], [1.994, 0.008, 19.248], [1.994, 4.018, 19.247]]}, "structure_relaxed_in_r2scan": {"lattice_angstrom": [[8.019, 0.0, 0.0], [0.0, 8.019, 0.0], [1.988, 2.021, 34.58]], "species": ["Pt", "Pt", "Pt", "Pt", "V", "V", "V", "V", "Pt", "Pt", "Pt", "Pt", "Pt", "Pt", "Pt", "Pt", "Ga", "Ga", "Ga", "Ga", "As", "As", "As", "As", "Ga", "Ga", "Ga", "Ga", "As", "As", "As", "As", "Ga", "Ga", "Ga", "Ga", "As", "As", "As", "As", "Ga", "Ga", "Ga", "Ga", "As", "As", "As", "As", "Ga", "Ga", "Ga", "Ga", "As", "As", "As", "As", "Ga", "Ga", "Ga", "Ga", "As", "As", "As", "As", "Ga", "Ga", "Ga", "Ga", "As", "As", "As", "As", "Ga", "Ga", "Ga", "Ga", "Pt", "Pt", "Pt", "Pt", "Pt", "Pt", "Pt", "Pt", "V", "V", "V", "V", "Pt", "Pt", "Pt", "Pt", "Pt", "Pt", "Pt", "Pt", "Pt", "Pt", "Pt", "Pt", "V", "V", "V", "V", "Pt", "Pt", "Pt", "Pt", "Pt", "Pt", "Pt", "Pt", "Pt", "Pt", "Pt", "Pt"], "cartesian_positions_angstrom": [[6.018, 6.009, -13.523], [2.008, 1.999, -13.523], [2.012, 6.001, -13.523], [6.022, 1.991, -13.523], [4.02, 8.009, -13.513], [4.014, 4.002, -13.513], [0.004, 8.012, -13.513], [0.01, 3.999, -13.513], [6.02, 4.0, -11.713], [2.01, 8.01, -11.713], [2.01, 4.0, -11.704], [6.02, 8.01, -11.704], [4.015, 1.996, -11.651], [0.006, 6.005, -11.651], [4.015, 6.005, -11.649], [0.006, 1.996, -11.649], [6.02, 6.003, -10.023], [2.01, 1.993, -10.023], [2.01, 6.009, -10.023], [6.019, 1.999, -10.023], [6.017, 8.011, -8.53], [2.007, 4.002, -8.53], [6.017, 4.002, -8.526], [2.007, 8.011, -8.526], [0.001, -0.003, -7.11], [0.003, 4.006, -7.11], [4.011, 4.006, -7.11], [4.012, -0.004, -7.11], [4.01, 6.011, -5.685], [4.01, 2.002, -5.685], [8.02, 6.011, -5.685], [8.02, 2.002, -5.685], [6.015, 2.005, -4.253], [6.015, 6.015, -4.253], [2.005, 2.005, -4.253], [2.005, 6.015, -4.253], [6.015, 4.01, -2.835], [6.015, 0.0, -2.835], [2.005, 4.01, -2.835], [2.005, 0.0, -2.835], [0.0, 0.0, -1.418], [0.0, 4.01, -1.418], [4.01, 0.0, -1.418], [4.01, 4.01, -1.418], [0.0, 2.005, 0.0], [0.0, 6.015, 0.0], [4.01, 2.005, 0.0], [4.01, 6.015, 0.0], [2.005, 6.015, 1.418], [2.005, 2.005, 1.418], [6.015, 6.015, 1.418], [6.015, 2.005, 1.418], [2.005, 0.0, 2.835], [2.005, 4.01, 2.835], [6.015, 0.0, 2.835], [6.015, 4.01, 2.835], [4.01, 4.01, 4.253], [4.01, 0.0, 4.253], [8.019, 4.01, 4.253], [8.019, 0.0, 4.253], [4.007, 6.015, 5.69], [4.007, 2.005, 5.69], [8.017, 6.015, 5.69], [8.017, 2.005, 5.69], [6.011, 6.017, 7.12], [2.001, 2.007, 7.12], [2.002, 6.016, 7.12], [6.011, 2.006, 7.12], [1.999, 8.021, 8.541], [6.008, 4.012, 8.541], [6.008, 8.021, 8.546], [1.999, 4.012, 8.546], [-0.004, 0.005, 10.045], [8.008, 4.016, 10.045], [3.998, 0.006, 10.045], [4.006, 4.015, 10.045], [8.01, 2.01, 11.678], [4.0, 6.02, 11.678], [4.0, 2.01, 11.679], [8.01, 6.02, 11.679], [1.995, 4.016, 11.733], [6.005, 0.006, 11.733], [1.995, 0.006, 11.744], [6.005, 4.016, 11.744], [1.995, 2.014, 13.543], [6.005, 6.024, 13.543], [1.998, 6.017, 13.543], [6.007, 2.007, 13.543], [3.994, 4.016, 13.555], [8.004, 0.007, 13.555], [8.013, 4.013, 13.555], [4.003, 0.004, 13.555], [6.004, 4.016, 15.422], [6.004, 0.007, 15.429], [1.994, 4.016, 15.429], [1.994, 0.007, 15.422], [8.009, 6.02, 15.428], [8.009, 2.011, 15.431], [3.999, 6.02, 15.431], [3.999, 2.011, 15.428], [3.999, 0.008, 17.308], [4.004, 4.014, 17.308], [8.014, 0.004, 17.308], [8.009, 4.018, 17.308], [6.004, 6.019, 17.309], [6.0, 2.015, 17.309], [1.99, 6.024, 17.309], [1.995, 2.009, 17.309], [3.999, 6.021, 19.189], [3.999, 2.011, 19.195], [8.008, 6.02, 19.195], [8.008, 2.011, 19.189], [6.004, 0.007, 19.187], [6.004, 4.016, 19.191], [1.994, 0.007, 19.191], [1.994, 4.016, 19.187]]}}, {"contact_face": "(110)", "contact_strains_percent": [2.4, -2.2], "area_angstrom2": 64.3, "formula": "As30Ga33Pt51V15", "electron_barrier_eV": 0.77, "hole_barrier_eV": 0.45, "interface_energy_J_per_m2": 0.73, "rough_electron_barriers_at_the_semiconductors_upper_and_lower_faces_from_the_field_in_its_middle_eV": [1.0, 0.54], "k_mesh": [4, 4, 1], "largest_force_eV_per_angstrom": 0.063, "relaxation_settled": true, "thickest_mixed_layer_angstrom": 0.0, "contact_atoms": 66, "contact_atoms_over_3.6_angstrom_from_the_semiconductors": 45, "structure_from_the_learned_potential": {"lattice_angstrom": [[-8.019, 0.0, 0.0], [-4.01, -8.019, 0.0], [0.011, 2.009, 37.295]], "species": ["Pt", "Pt", "Pt", "Pt", "Pt", "Pt", "V", "Pt", "Pt", "V", "V", "Pt", "Pt", "Pt", "Pt", "Pt", "Pt", "Pt", "Ga", "Ga", "Ga", "Ga", "Ga", "As", "As", "As", "As", "Ga", "Ga", "Ga", "Ga", "As", "As", "As", "As", "Ga", "Ga", "Ga", "Ga", "As", "As", "As", "As", "Ga", "Ga", "Ga", "Ga", "As", "As", "As", "As", "Ga", "Ga", "Ga", "Ga", "As", "As", "As", "As", "Ga", "Ga", "Ga", "Ga", "As", "As", "As", "As", "Ga", "Ga", "Ga", "Ga", "As", "As", "As", "As", "Ga", "Ga", "Ga", "Ga", "As", "As", "Pt", "Pt", "Pt", "Pt", "Pt", "Pt", "Pt", "Pt", "V", "V", "V", "Pt", "Pt", "Pt", "Pt", "Pt", "Pt", "Pt", "V", "V", "V", "Pt", "Pt", "Pt", "Pt", "Pt", "Pt", "Pt", "Pt", "Pt", "V", "V", "V", "Pt", "Pt", "Pt", "Pt", "Pt", "Pt", "Pt", "Pt", "Pt", "V", "V", "V", "Pt", "Pt", "Pt"], "cartesian_positions_angstrom": [[-0.019, -0.013, -14.313], [-4.029, -0.01, -14.314], [-4.048, -2.687, -14.248], [-4.047, -5.355, -14.248], [-8.014, -2.689, -14.209], [-8.014, -5.354, -14.208], [-2.038, -4.021, -12.984], [-2.023, -1.341, -12.98], [-10.042, -6.697, -12.98], [-6.033, -6.695, -12.92], [-6.034, -1.347, -12.92], [-6.022, -4.019, -12.818], [-0.041, -0.008, -11.56], [-4.054, -0.015, -11.56], [-3.973, -2.66, -11.499], [-3.975, -5.383, -11.5], [-8.052, -2.66, -11.433], [-8.052, -5.383, -11.434], [-2.041, -1.414, -10.391], [-10.059, -6.618, -10.389], [-5.985, -2.084, -10.079], [-5.983, -5.948, -10.077], [-3.341, -4.019, -9.503], [-8.815, -4.02, -9.481], [-5.933, -4.016, -8.462], [-6.013, -7.922, -8.51], [-6.012, -0.112, -8.509], [-8.015, -8.026, -7.121], [0.004, -0.0, -7.122], [-7.902, -4.013, -7.081], [-3.935, -4.015, -7.053], [-3.99, -6.024, -5.676], [-8.039, -6.021, -5.693], [-8.04, -2.005, -5.692], [-3.989, -2.004, -5.676], [-6.015, -2.005, -4.253], [-2.005, -2.005, -4.253], [-6.015, -6.015, -4.253], [-10.024, -6.015, -4.253], [-6.015, 0.0, -2.835], [-2.005, 0.0, -2.835], [-6.015, -4.01, -2.835], [-2.005, -4.01, -2.835], [-4.01, -4.01, -1.418], [-8.019, -4.01, -1.418], [0.0, 0.0, -1.418], [-4.01, 0.0, -1.418], [-4.01, -2.005, 0.0], [-8.019, -2.005, 0.0], [-4.01, -6.015, 0.0], [-8.019, -6.015, 0.0], [-10.024, -6.015, 1.418], [-6.015, -6.015, 1.418], [-6.015, -2.005, 1.418], [-2.005, -2.005, 1.418], [-2.005, -4.01, 2.835], [-6.015, -4.01, 2.835], [-6.015, 0.0, 2.835], [-2.005, 0.0, 2.835], [-8.019, -8.019, 4.253], [-4.01, -8.019, 4.253], [-4.01, -4.01, 4.253], [-8.019, -4.01, 4.253], [-8.021, -6.015, 5.624], [-4.012, -6.015, 5.624], [-4.013, -2.005, 5.721], [-8.018, -2.005, 5.721], [-10.026, -6.012, 7.012], [-6.017, -6.012, 7.014], [-6.016, -2.002, 7.183], [-2.006, -2.002, 7.18], [-10.03, -4.107, 8.532], [-6.02, -4.111, 8.536], [-6.017, -7.919, 8.536], [-10.027, -7.914, 8.536], [-8.041, -4.513, 9.964], [-8.008, -7.505, 9.964], [-4.028, -7.505, 9.965], [-3.999, -4.514, 9.964], [-6.021, -2.006, 11.07], [-2.013, -2.002, 11.182], [-8.032, -6.011, 12.002], [-4.02, -6.012, 12.003], [-4.094, -3.35, 12.135], [-7.954, -3.35, 12.138], [-7.953, -0.654, 12.138], [-4.094, -0.653, 12.136], [-10.035, -4.678, 13.418], [-6.025, -7.341, 13.416], [-6.022, -4.708, 13.505], [-10.031, -7.319, 13.505], [-2.012, -2.002, 13.606], [-6.027, -2.001, 13.652], [-4.018, -6.016, 14.777], [-8.03, -6.015, 14.778], [-3.987, -0.663, 14.883], [-8.06, -3.348, 14.886], [-8.063, -0.663, 14.886], [-3.99, -3.348, 14.883], [-6.022, -2.006, 16.281], [-6.023, -7.35, 16.137], [-10.032, -4.681, 16.137], [-2.015, -2.004, 16.317], [-10.036, -7.334, 16.174], [-6.026, -4.693, 16.173], [-8.001, -0.668, 17.61], [-8.029, -6.018, 17.558], [-4.045, -3.349, 17.602], [-8.004, -3.349, 17.61], [-4.047, -0.667, 17.602], [-4.022, -6.018, 17.559], [-6.02, -4.685, 18.939], [-2.01, -2.009, 18.953], [-10.03, -7.351, 18.94], [-10.034, -4.682, 18.922], [-6.027, -2.007, 18.992], [-6.025, -7.352, 18.923], [-8.041, -3.347, 20.328], [-4.006, -0.673, 20.311], [-4.016, -6.021, 20.282], [-8.028, -6.019, 20.282], [-4.007, -3.348, 20.311], [-8.043, -0.674, 20.329], [-6.021, -7.357, 21.66], [-10.031, -4.682, 21.659], [-6.023, -2.01, 21.752], [-10.035, -7.369, 21.667], [-6.025, -4.669, 21.668], [-2.011, -2.009, 21.718]]}, "structure_relaxed_in_r2scan": {"lattice_angstrom": [[-8.019, 0.0, 0.0], [-4.01, -8.019, 0.0], [0.012, 2.01, 37.284]], "species": ["Pt", "Pt", "Pt", "Pt", "Pt", "Pt", "V", "Pt", "Pt", "V", "V", "Pt", "Pt", "Pt", "Pt", "Pt", "Pt", "Pt", "Ga", "Ga", "Ga", "Ga", "Ga", "As", "As", "As", "As", "Ga", "Ga", "Ga", "Ga", "As", "As", "As", "As", "Ga", "Ga", "Ga", "Ga", "As", "As", "As", "As", "Ga", "Ga", "Ga", "Ga", "As", "As", "As", "As", "Ga", "Ga", "Ga", "Ga", "As", "As", "As", "As", "Ga", "Ga", "Ga", "Ga", "As", "As", "As", "As", "Ga", "Ga", "Ga", "Ga", "As", "As", "As", "As", "Ga", "Ga", "Ga", "Ga", "As", "As", "Pt", "Pt", "Pt", "Pt", "Pt", "Pt", "Pt", "Pt", "V", "V", "V", "Pt", "Pt", "Pt", "Pt", "Pt", "Pt", "Pt", "V", "V", "V", "Pt", "Pt", "Pt", "Pt", "Pt", "Pt", "Pt", "Pt", "Pt", "V", "V", "V", "Pt", "Pt", "Pt", "Pt", "Pt", "Pt", "Pt", "Pt", "Pt", "V", "V", "V", "Pt", "Pt", "Pt"], "cartesian_positions_angstrom": [[-0.029, -0.01, -14.325], [-4.032, -0.006, -14.338], [-4.054, -2.68, -14.249], [-4.051, -5.353, -14.246], [-8.018, -2.679, -14.201], [-8.008, -5.356, -14.203], [-2.058, -4.017, -13.002], [-2.027, -1.327, -12.993], [-10.052, -6.707, -13.0], [-6.05, -6.696, -12.92], [-6.047, -1.341, -12.919], [-6.027, -4.019, -12.8], [-0.046, -0.004, -11.573], [-4.051, -0.007, -11.587], [-3.967, -2.649, -11.498], [-3.975, -5.382, -11.5], [-8.056, -2.648, -11.432], [-8.094, -5.379, -11.421], [-2.052, -1.36, -10.413], [-10.083, -6.693, -10.416], [-5.98, -2.05, -10.092], [-5.992, -5.994, -10.104], [-3.335, -4.021, -9.536], [-8.791, -3.999, -9.508], [-5.922, -4.024, -8.482], [-6.02, -7.914, -8.491], [-6.017, -0.127, -8.488], [-8.019, -8.027, -7.114], [-0.001, -0.004, -7.117], [-7.886, -4.014, -7.066], [-3.937, -4.021, -7.04], [-3.992, -6.035, -5.671], [-8.034, -6.026, -5.688], [-8.034, -2.001, -5.688], [-3.992, -2.0, -5.674], [-6.015, -2.005, -4.253], [-2.005, -2.005, -4.253], [-6.015, -6.015, -4.253], [-10.024, -6.015, -4.253], [-6.015, 0.0, -2.835], [-2.005, 0.0, -2.835], [-6.015, -4.01, -2.835], [-2.005, -4.01, -2.835], [-4.01, -4.01, -1.418], [-8.019, -4.01, -1.418], [0.0, 0.0, -1.418], [-4.01, 0.0, -1.418], [-4.01, -2.005, 0.0], [-8.019, -2.005, 0.0], [-4.01, -6.015, 0.0], [-8.019, -6.015, 0.0], [-10.024, -6.015, 1.418], [-6.015, -6.015, 1.418], [-6.015, -2.005, 1.418], [-2.005, -2.005, 1.418], [-2.005, -4.01, 2.835], [-6.015, -4.01, 2.835], [-6.015, 0.0, 2.835], [-2.005, 0.0, 2.835], [-8.019, -8.019, 4.253], [-4.01, -8.019, 4.253], [-4.01, -4.01, 4.253], [-8.019, -4.01, 4.253], [-8.021, -6.015, 5.627], [-4.012, -6.014, 5.626], [-4.007, -2.005, 5.711], [-8.025, -2.005, 5.711], [-10.027, -6.018, 7.016], [-6.016, -6.01, 7.016], [-6.016, -2.004, 7.156], [-2.007, -2.004, 7.176], [-10.026, -4.102, 8.53], [-6.017, -4.089, 8.52], [-6.019, -7.926, 8.53], [-10.029, -7.939, 8.52], [-8.025, -4.484, 9.962], [-8.021, -7.543, 9.961], [-4.02, -7.543, 9.962], [-4.007, -4.483, 9.962], [-6.023, -2.005, 11.1], [-2.012, -2.004, 11.215], [-8.028, -6.014, 11.976], [-4.017, -6.014, 11.97], [-4.077, -3.35, 12.158], [-7.972, -3.351, 12.153], [-7.968, -0.658, 12.159], [-4.073, -0.657, 12.151], [-10.036, -4.699, 13.443], [-6.019, -7.329, 13.442], [-6.021, -4.712, 13.486], [-10.032, -7.318, 13.489], [-2.013, -2.003, 13.638], [-6.022, -2.004, 13.697], [-4.018, -6.015, 14.782], [-8.028, -6.015, 14.781], [-3.972, -0.659, 14.904], [-8.075, -3.35, 14.907], [-8.071, -0.655, 14.908], [-3.976, -3.355, 14.905], [-6.024, -2.006, 16.272], [-6.029, -7.349, 16.159], [-10.027, -4.682, 16.158], [-2.012, -2.006, 16.331], [-10.032, -7.332, 16.186], [-6.025, -4.698, 16.184], [-7.999, -0.665, 17.617], [-8.028, -6.017, 17.558], [-4.047, -3.349, 17.607], [-7.995, -3.346, 17.62], [-4.05, -0.668, 17.61], [-4.021, -6.016, 17.563], [-6.018, -4.686, 18.941], [-2.012, -2.007, 18.957], [-10.036, -7.347, 18.943], [-10.03, -4.68, 18.921], [-6.027, -2.006, 18.996], [-6.023, -7.354, 18.925], [-8.046, -3.345, 20.325], [-4.006, -0.67, 20.302], [-4.013, -6.018, 20.277], [-8.026, -6.018, 20.272], [-4.006, -3.346, 20.308], [-8.044, -0.671, 20.332], [-6.023, -7.354, 21.65], [-10.028, -4.68, 21.652], [-6.028, -2.007, 21.758], [-10.033, -7.371, 21.658], [-6.026, -4.664, 21.654], [-2.012, -2.01, 21.707]]}}, {"contact_face": "(100)", "contact_strains_percent": [3.7, 2.4], "area_angstrom2": 64.3, "formula": "As36Ga37Pt42V14", "electron_barrier_eV": 0.37, "hole_barrier_eV": 0.86, "interface_energy_J_per_m2": 0.61, "rough_electron_barriers_at_the_semiconductors_upper_and_lower_faces_from_the_field_in_its_middle_eV": [0.17, 0.57], "k_mesh": [4, 4, 1], "largest_force_eV_per_angstrom": 0.093, "relaxation_settled": true, "thickest_mixed_layer_angstrom": 1.7, "contact_atoms": 56, "contact_atoms_over_3.6_angstrom_from_the_semiconductors": 29, "structure_from_the_learned_potential": {"lattice_angstrom": [[8.019, 0.0, 0.0], [0.0, 8.019, 0.0], [3.996, 2.102, 38.81]], "species": ["Pt", "V", "Pt", "Pt", "Pt", "Pt", "V", "Pt", "Ga", "Pt", "Pt", "V", "V", "Pt", "Pt", "Pt", "Pt", "Ga", "Ga", "Ga", "Ga", "As", "As", "As", "As", "Ga", "Ga", "Ga", "Ga", "As", "As", "As", "As", "Ga", "Ga", "Ga", "Ga", "As", "As", "As", "As", "Ga", "Ga", "Ga", "Ga", "As", "As", "As", "As", "Ga", "Ga", "Ga", "Ga", "As", "As", "As", "As", "Ga", "Ga", "Ga", "Ga", "As", "As", "As", "As", "Ga", "Ga", "Ga", "Ga", "As", "As", "As", "As", "Ga", "Ga", "Ga", "Ga", "As", "As", "As", "As", "Ga", "Ga", "Ga", "Ga", "As", "As", "As", "As", "Pt", "Pt", "Pt", "Pt", "Pt", "Pt", "V", "V", "Pt", "Pt", "Pt", "Pt", "V", "V", "Pt", "Pt", "V", "V", "Pt", "Pt", "Pt", "Pt", "Pt", "Pt", "V", "V", "Pt", "Pt", "Pt", "Pt", "Pt", "Pt", "V", "V", "Pt", "Pt", "Pt", "Pt", "Pt", "Pt"], "cartesian_positions_angstrom": [[2.013, 1.924, -16.549], [6.025, 5.739, -16.551], [4.038, 3.836, -16.485], [8.01, 3.833, -16.484], [0.034, 8.045, -16.469], [3.993, 8.04, -16.468], [2.018, 5.966, -16.441], [6.02, 1.892, -16.402], [6.022, 7.704, -14.823], [7.979, 5.956, -14.73], [4.068, 5.956, -14.724], [3.932, 1.983, -14.664], [0.094, 1.979, -14.662], [2.014, 3.847, -14.537], [2.013, 0.06, -14.509], [6.022, 3.844, -14.457], [6.015, 1.361, -13.08], [0.064, 4.149, -12.917], [3.964, 4.15, -12.914], [3.831, 7.855, -12.85], [0.193, 7.854, -12.852], [0.002, 2.084, -11.46], [4.015, 2.089, -11.456], [3.999, 5.999, -11.274], [0.016, 5.997, -11.275], [6.019, 2.054, -9.969], [2.007, 1.91, -9.966], [6.018, 6.047, -9.896], [2.007, 5.958, -9.872], [6.016, 0.052, -8.532], [2.008, 3.929, -8.52], [6.017, 4.026, -8.508], [2.007, 7.979, -8.496], [4.015, 3.995, -7.088], [4.024, 0.011, -7.086], [8.018, 3.996, -7.088], [8.007, 0.012, -7.086], [4.009, 6.012, -5.684], [4.012, 2.003, -5.665], [8.021, 6.012, -5.684], [8.018, 2.004, -5.666], [6.015, 2.005, -4.253], [6.015, 6.015, -4.253], [2.005, 2.005, -4.253], [2.005, 6.015, -4.253], [6.015, 4.01, -2.835], [6.015, 0.0, -2.835], [2.005, 4.01, -2.835], [2.005, 0.0, -2.835], [0.0, 0.0, -1.418], [0.0, 4.01, -1.418], [4.01, 0.0, -1.418], [4.01, 4.01, -1.418], [0.0, 2.005, 0.0], [0.0, 6.015, 0.0], [4.01, 2.005, 0.0], [4.01, 6.015, 0.0], [2.005, 6.015, 1.418], [2.005, 2.005, 1.418], [6.015, 6.015, 1.418], [6.015, 2.005, 1.418], [2.005, 0.0, 2.835], [2.005, 4.01, 2.835], [6.015, 0.0, 2.835], [6.015, 4.01, 2.835], [4.01, 4.01, 4.253], [4.01, 0.0, 4.253], [8.019, 4.01, 4.253], [8.019, 0.0, 4.253], [4.008, 6.012, 5.685], [4.009, 2.006, 5.685], [8.018, 6.012, 5.685], [8.018, 2.006, 5.685], [2.003, 2.018, 7.086], [2.003, 6.008, 7.086], [6.013, 2.018, 7.086], [6.013, 6.008, 7.087], [2.004, 0.002, 8.516], [6.014, 0.002, 8.516], [6.016, 4.012, 8.545], [2.006, 4.012, 8.545], [-0.0, 8.016, 9.9], [4.009, 8.016, 9.9], [4.011, 4.006, 9.938], [0.002, 4.006, 9.939], [4.01, 6.019, 11.419], [4.008, 1.993, 11.42], [-0.001, 6.019, 11.419], [-0.001, 1.992, 11.42], [6.012, 5.896, 12.894], [2.002, 5.896, 12.893], [6.012, 2.104, 12.894], [2.003, 2.104, 12.895], [4.01, 8.013, 13.062], [-0.0, 8.013, 13.062], [0.0, 4.004, 13.096], [4.009, 4.004, 13.096], [4.005, 5.967, 14.842], [-0.003, 5.967, 14.842], [-0.006, 2.037, 14.843], [4.007, 2.036, 14.843], [6.013, 8.015, 14.871], [2.004, 8.009, 14.866], [1.998, 4.002, 14.863], [6.008, 4.002, 14.86], [4.012, 4.003, 16.745], [-0.003, 4.003, 16.745], [4.007, 8.013, 16.722], [-0.004, 8.013, 16.722], [6.012, 6.058, 16.718], [2.002, 6.062, 16.721], [6.011, 1.951, 16.725], [2.001, 1.937, 16.718], [2.003, 8.022, 18.607], [6.012, 8.007, 18.581], [2.0, 3.99, 18.574], [6.009, 4.012, 18.594], [3.998, 2.034, 18.594], [0.004, 2.034, 18.594], [4.008, 5.973, 18.59], [-0.006, 5.972, 18.591], [0.012, 3.998, 20.423], [3.995, 3.998, 20.422], [-0.008, 8.023, 20.486], [4.008, 8.022, 20.487], [2.002, 6.004, 20.431], [6.011, 6.101, 20.457], [2.001, 1.95, 20.482], [6.01, 1.939, 20.435]]}, "structure_relaxed_in_r2scan": {"lattice_angstrom": [[8.019, 0.0, 0.0], [0.0, 8.019, 0.0], [3.999, 2.107, 38.772]], "species": ["Pt", "V", "Pt", "Pt", "Pt", "Pt", "V", "Pt", "Ga", "Pt", "Pt", "V", "V", "Pt", "Pt", "Pt", "Pt", "Ga", "Ga", "Ga", "Ga", "As", "As", "As", "As", "Ga", "Ga", "Ga", "Ga", "As", "As", "As", "As", "Ga", "Ga", "Ga", "Ga", "As", "As", "As", "As", "Ga", "Ga", "Ga", "Ga", "As", "As", "As", "As", "Ga", "Ga", "Ga", "Ga", "As", "As", "As", "As", "Ga", "Ga", "Ga", "Ga", "As", "As", "As", "As", "Ga", "Ga", "Ga", "Ga", "As", "As", "As", "As", "Ga", "Ga", "Ga", "Ga", "As", "As", "As", "As", "Ga", "Ga", "Ga", "Ga", "As", "As", "As", "As", "Pt", "Pt", "Pt", "Pt", "Pt", "Pt", "V", "V", "Pt", "Pt", "Pt", "Pt", "V", "V", "Pt", "Pt", "V", "V", "Pt", "Pt", "Pt", "Pt", "Pt", "Pt", "V", "V", "Pt", "Pt", "Pt", "Pt", "Pt", "Pt", "V", "V", "Pt", "Pt", "Pt", "Pt", "Pt", "Pt"], "cartesian_positions_angstrom": [[2.011, 1.914, -16.546], [6.021, 5.718, -16.562], [4.037, 3.826, -16.465], [8.005, 3.825, -16.465], [0.038, 8.042, -16.465], [3.985, 8.04, -16.465], [2.013, 5.958, -16.422], [6.02, 1.878, -16.389], [6.022, 7.659, -14.852], [7.998, 5.947, -14.724], [4.046, 5.947, -14.722], [3.915, 1.962, -14.681], [0.106, 1.962, -14.681], [2.011, 3.844, -14.558], [2.011, 0.033, -14.513], [6.021, 3.863, -14.476], [6.02, 1.373, -13.173], [0.069, 4.162, -12.912], [3.953, 4.162, -12.912], [3.844, 7.842, -12.851], [0.177, 7.842, -12.851], [-0.015, 2.098, -11.475], [4.034, 2.099, -11.474], [4.0, 6.007, -11.26], [0.017, 6.007, -11.26], [6.019, 2.069, -9.983], [2.009, 1.917, -10.025], [6.018, 6.049, -9.899], [2.008, 5.972, -9.866], [6.017, 0.061, -8.53], [2.007, 3.925, -8.528], [6.017, 4.031, -8.495], [2.007, 8.007, -8.501], [4.007, 3.995, -7.097], [4.022, 0.02, -7.099], [8.026, 3.995, -7.097], [8.011, 0.02, -7.098], [4.007, 6.017, -5.682], [4.011, 2.006, -5.658], [8.023, 6.017, -5.682], [8.019, 2.006, -5.658], [6.015, 2.005, -4.253], [6.015, 6.015, -4.253], [2.005, 2.005, -4.253], [2.005, 6.015, -4.253], [6.015, 4.01, -2.835], [6.015, 0.0, -2.835], [2.005, 4.01, -2.835], [2.005, 0.0, -2.835], [0.0, 0.0, -1.418], [0.0, 4.01, -1.418], [4.01, 0.0, -1.418], [4.01, 4.01, -1.418], [0.0, 2.005, 0.0], [0.0, 6.015, 0.0], [4.01, 2.005, 0.0], [4.01, 6.015, 0.0], [2.005, 6.015, 1.418], [2.005, 2.005, 1.418], [6.015, 6.015, 1.418], [6.015, 2.005, 1.418], [2.005, 0.0, 2.835], [2.005, 4.01, 2.835], [6.015, 0.0, 2.835], [6.015, 4.01, 2.835], [4.01, 4.01, 4.253], [4.01, 0.0, 4.253], [8.019, 4.01, 4.253], [8.019, 0.0, 4.253], [4.009, 6.01, 5.677], [4.009, 2.009, 5.677], [8.018, 6.01, 5.677], [8.018, 2.009, 5.677], [2.003, 2.015, 7.098], [2.003, 6.003, 7.098], [6.013, 2.015, 7.099], [6.013, 6.003, 7.099], [2.003, -0.002, 8.501], [6.013, -0.001, 8.502], [6.012, 4.008, 8.545], [2.003, 4.009, 8.543], [-0.001, 8.015, 9.898], [4.007, 8.015, 9.898], [4.007, 4.006, 9.965], [-0.002, 4.006, 9.965], [4.007, 6.041, 11.418], [4.005, 1.97, 11.417], [-0.004, 6.041, 11.418], [-0.002, 1.97, 11.417], [6.011, 5.918, 12.907], [2.001, 5.91, 12.908], [6.011, 2.094, 12.905], [2.001, 2.093, 12.908], [4.009, 8.014, 13.065], [-0.004, 8.014, 13.065], [0.0, 4.005, 13.175], [4.001, 4.005, 13.175], [4.004, 5.963, 14.836], [-0.003, 5.963, 14.837], [-0.007, 2.045, 14.833], [4.008, 2.046, 14.833], [6.011, 8.02, 14.845], [2.001, 8.007, 14.838], [2.0, 4.004, 14.893], [6.009, 4.006, 14.876], [4.02, 4.005, 16.774], [-0.017, 4.005, 16.774], [4.011, 8.016, 16.72], [-0.01, 8.016, 16.721], [6.01, 6.083, 16.708], [2.001, 6.1, 16.715], [6.01, 1.931, 16.717], [2.001, 1.901, 16.707], [2.001, 8.027, 18.589], [6.011, 8.006, 18.562], [2.0, 3.988, 18.549], [6.009, 4.012, 18.598], [4.0, 2.045, 18.58], [0.002, 2.045, 18.58], [4.009, 5.966, 18.574], [-0.008, 5.965, 18.573], [0.024, 4.002, 20.396], [3.978, 4.002, 20.395], [0.006, 8.021, 20.475], [3.995, 8.021, 20.476], [2.001, 6.006, 20.416], [6.01, 6.124, 20.447], [2.001, 1.945, 20.453], [6.01, 1.911, 20.418]]}}, {"contact_face": "(001)", "contact_strains_percent": [3.7, 3.7], "area_angstrom2": 80.4, "formula": "As46Ga52Pt56V15", "electron_barrier_eV": 0.81, "hole_barrier_eV": 0.42, "interface_energy_J_per_m2": 0.47, "rough_electron_barriers_at_the_semiconductors_upper_and_lower_faces_from_the_field_in_its_middle_eV": [0.87, 0.75], "k_mesh": [4, 4, 1], "largest_force_eV_per_angstrom": 0.09, "relaxation_settled": true, "thickest_mixed_layer_angstrom": 0.3, "contact_atoms": 71, "contact_atoms_over_3.6_angstrom_from_the_semiconductors": 44, "structure_from_the_learned_potential": {"lattice_angstrom": [[4.01, 8.019, 0.0], [-8.019, 4.01, 0.0], [-1.327, 3.566, 41.077]], "species": ["Pt", "V", "Pt", "Pt", "Pt", "V", "V", "V", "V", "Pt", "Pt", "Pt", "Pt", "Pt", "Pt", "Pt", "Pt", "Pt", "Pt", "Pt", "Ga", "Ga", "Ga", "Ga", "Pt", "Ga", "Ga", "As", "As", "As", "As", "As", "Ga", "Ga", "Ga", "Ga", "Ga", "As", "As", "As", "As", "As", "Ga", "Ga", "Ga", "Ga", "Ga", "As", "As", "As", "As", "As", "Ga", "Ga", "Ga", "Ga", "Ga", "As", "As", "As", "As", "As", "Ga", "Ga", "Ga", "Ga", "Ga", "As", "As", "As", "As", "As", "Ga", "Ga", "Ga", "Ga", "Ga", "As", "As", "As", "As", "As", "Ga", "Ga", "Ga", "Ga", "Ga", "As", "As", "As", "As", "As", "Ga", "Ga", "Ga", "Ga", "Ga", "As", "As", "As", "As", "As", "Ga", "Ga", "Ga", "Ga", "Ga", "As", "As", "As", "As", "As", "Ga", "Ga", "Ga", "Ga", "Ga", "Ga", "As", "Pt", "Pt", "Pt", "Pt", "Pt", "Pt", "Pt", "Pt", "Pt", "Pt", "V", "Pt", "Pt", "Pt", "Pt", "V", "V", "V", "V", "Pt", "Pt", "Pt", "Pt", "Pt", "Pt", "Pt", "Pt", "Pt", "Pt", "Pt", "V", "V", "V", "V", "V", "Pt", "Pt", "Pt", "Pt", "Pt", "Pt", "Pt", "Pt", "Pt", "Pt", "Pt", "Pt", "Pt", "Pt", "Pt"], "cartesian_positions_angstrom": [[1.726, 5.245, -16.751], [-6.703, 6.467, -16.723], [-1.483, 2.931, -16.682], [-7.01, 3.658, -16.672], [-0.705, 8.416, -16.674], [2.086, 8.021, -16.703], [-1.093, 5.674, -16.7], [-3.427, 8.881, -16.689], [-4.297, 3.268, -16.66], [-3.889, 5.997, -16.579], [-4.702, 10.487, -14.928], [-0.327, 1.216, -14.923], [-5.026, 7.721, -14.91], [0.55, 6.84, -14.886], [0.114, 4.103, -14.874], [-3.076, 1.584, -14.85], [-1.85, 10.06, -14.818], [-2.741, 4.438, -14.722], [-2.285, 7.317, -14.688], [-5.566, 4.813, -14.548], [-1.434, 2.848, -13.29], [-6.569, 6.704, -13.142], [-7.368, 3.673, -13.114], [-0.51, 8.28, -13.076], [1.725, 5.166, -12.953], [-3.76, 7.856, -12.732], [-4.096, 4.177, -12.661], [0.007, 6.236, -11.535], [-3.965, 9.954, -11.452], [-4.096, 2.057, -11.4], [-0.051, 1.653, -11.397], [-4.006, 6.032, -11.14], [1.951, 6.09, -10.056], [-1.89, 5.933, -9.957], [-2.084, 1.957, -9.92], [-2.014, 9.998, -9.891], [-6.098, 6.051, -9.84], [1.973, 4.096, -8.553], [-1.97, 7.967, -8.525], [-1.973, 3.969, -8.517], [2.018, 7.998, -8.501], [-6.047, 3.997, -8.486], [-4.015, 8.012, -7.136], [-4.006, 4.013, -7.1], [0.008, 8.018, -7.083], [0.016, 4.015, -7.079], [4.001, 8.014, -7.056], [-4.005, 2.007, -5.676], [-4.013, 6.02, -5.688], [-4.011, 10.003, -5.676], [0.005, 2.009, -5.663], [-0.003, 6.016, -5.664], [2.005, 6.015, -4.253], [-2.005, 2.005, -4.253], [-2.005, 6.015, -4.253], [-2.005, 10.024, -4.253], [-6.015, 6.015, -4.253], [2.005, 8.019, -2.835], [-2.005, 4.01, -2.835], [-2.005, 8.019, -2.835], [-6.015, 4.01, -2.835], [2.005, 4.01, -2.835], [-4.01, 8.019, -1.418], [4.01, 8.019, -1.418], [0.0, 4.01, -1.418], [0.0, 8.019, -1.418], [-4.01, 4.01, -1.418], [-4.01, 10.024, 0.0], [0.0, 2.005, 0.0], [0.0, 6.015, 0.0], [-4.01, 2.005, 0.0], [-4.01, 6.015, 0.0], [-2.005, 6.015, 1.418], [-2.005, 10.024, 1.418], [-6.015, 6.015, 1.418], [2.005, 6.015, 1.418], [-2.005, 2.005, 1.418], [-2.005, 8.019, 2.835], [-6.015, 4.01, 2.835], [2.005, 4.01, 2.835], [2.005, 8.019, 2.835], [-2.005, 4.01, 2.835], [0.0, 4.01, 4.253], [0.0, 8.019, 4.253], [-4.01, 4.01, 4.253], [-4.01, 8.019, 4.253], [0.0, 0.0, 4.253], [-0.0, 6.014, 5.679], [-4.009, 2.009, 5.678], [-4.028, 5.999, 5.659], [-3.993, 10.039, 5.659], [-0.002, 2.001, 5.678], [2.032, 6.045, 7.074], [-2.034, 5.99, 7.074], [-6.017, 5.986, 7.102], [-2.005, 10.06, 7.102], [-2.006, 2.008, 7.105], [-2.024, 8.016, 8.432], [-5.999, 8.026, 8.434], [2.049, 8.034, 8.541], [-2.054, 3.998, 8.54], [-6.017, 4.013, 8.617], [-0.025, 8.008, 9.824], [0.019, 4.025, 9.824], [-4.011, 8.023, 9.856], [-0.004, 0.025, 10.088], [-4.012, 3.989, 10.089], [-0.004, 6.016, 11.213], [0.288, 2.174, 11.357], [-0.295, 9.855, 11.359], [-4.119, 9.929, 11.407], [-3.905, 6.114, 11.408], [1.882, 5.909, 12.782], [-1.887, 6.134, 12.788], [-5.678, 6.76, 13.02], [-2.344, 9.289, 13.022], [0.638, 8.955, 13.378], [-0.632, 3.088, 13.379], [-6.009, 4.013, 13.484], [1.26, 4.376, 14.663], [-1.251, 7.663, 14.669], [1.614, 7.208, 14.859], [-1.611, 4.83, 14.862], [-4.003, 8.024, 14.959], [-4.398, 5.249, 14.982], [-3.613, 10.798, 14.986], [-7.236, 5.594, 15.015], [-4.784, 2.431, 15.016], [-2.0, 2.01, 15.14], [0.006, 6.017, 16.77], [2.73, 5.609, 16.743], [-2.727, 6.426, 16.746], [-0.306, 3.332, 16.778], [0.315, 8.707, 16.779], [-2.408, 9.198, 16.819], [-5.602, 6.838, 16.817], [3.201, 8.366, 16.838], [-3.198, 3.668, 16.841], [-6.008, 4.014, 16.87], [1.222, 4.431, 18.718], [-1.213, 7.599, 18.719], [-3.616, 10.806, 18.702], [-2.002, 2.01, 18.652], [-4.399, 5.236, 18.707], [-7.231, 5.638, 18.708], [-1.604, 4.816, 18.704], [-4.008, 8.017, 18.665], [1.61, 7.218, 18.7], [-4.791, 2.384, 18.713], [-2.813, 6.413, 20.609], [-5.201, 9.618, 20.6], [0.425, 8.82, 20.594], [-6.015, 4.009, 20.584], [-0.401, 3.214, 20.597], [-5.609, 6.825, 20.601], [0.008, 6.013, 20.609], [-2.418, 9.215, 20.592], [-0.802, 0.407, 20.587], [-3.203, 3.621, 20.594], [-4.028, 8.041, 22.501], [1.643, 7.19, 22.506], [-4.814, 2.417, 22.463], [-7.198, 5.596, 22.488], [-1.605, 4.806, 22.512], [-4.403, 5.226, 22.517], [1.212, 4.416, 22.51], [-1.2, 7.615, 22.461], [-3.618, 10.812, 22.499], [-1.98, 2.012, 22.478]]}, "structure_relaxed_in_r2scan": {"lattice_angstrom": [[4.01, 8.019, 0.0], [-8.019, 4.01, 0.0], [-1.321, 3.568, 41.002]], "species": ["Pt", "V", "Pt", "Pt", "Pt", "V", "V", "V", "V", "Pt", "Pt", "Pt", "Pt", "Pt", "Pt", "Pt", "Pt", "Pt", "Pt", "Pt", "Ga", "Ga", "Ga", "Ga", "Pt", "Ga", "Ga", "As", "As", "As", "As", "As", "Ga", "Ga", "Ga", "Ga", "Ga", "As", "As", "As", "As", "As", "Ga", "Ga", "Ga", "Ga", "Ga", "As", "As", "As", "As", "As", "Ga", "Ga", "Ga", "Ga", "Ga", "As", "As", "As", "As", "As", "Ga", "Ga", "Ga", "Ga", "Ga", "As", "As", "As", "As", "As", "Ga", "Ga", "Ga", "Ga", "Ga", "As", "As", "As", "As", "As", "Ga", "Ga", "Ga", "Ga", "Ga", "As", "As", "As", "As", "As", "Ga", "Ga", "Ga", "Ga", "Ga", "As", "As", "As", "As", "As", "Ga", "Ga", "Ga", "Ga", "Ga", "As", "As", "As", "As", "As", "Ga", "Ga", "Ga", "Ga", "Ga", "Ga", "As", "Pt", "Pt", "Pt", "Pt", "Pt", "Pt", "Pt", "Pt", "Pt", "Pt", "V", "Pt", "Pt", "Pt", "Pt", "V", "V", "V", "V", "Pt", "Pt", "Pt", "Pt", "Pt", "Pt", "Pt", "Pt", "Pt", "Pt", "Pt", "V", "V", "V", "V", "V", "Pt", "Pt", "Pt", "Pt", "Pt", "Pt", "Pt", "Pt", "Pt", "Pt", "Pt", "Pt", "Pt", "Pt", "Pt"], "cartesian_positions_angstrom": [[1.693, 5.274, -16.743], [-6.719, 6.468, -16.756], [-1.492, 2.929, -16.686], [-6.985, 3.625, -16.673], [-0.711, 8.427, -16.654], [2.058, 8.008, -16.708], [-1.107, 5.67, -16.692], [-3.43, 8.903, -16.674], [-4.3, 3.262, -16.654], [-3.897, 5.954, -16.592], [-4.715, 10.483, -14.934], [-0.309, 1.216, -14.96], [-5.052, 7.701, -14.936], [0.533, 6.84, -14.867], [0.114, 4.072, -14.875], [-3.073, 1.59, -14.851], [-1.871, 10.052, -14.788], [-2.737, 4.424, -14.731], [-2.304, 7.284, -14.728], [-5.574, 4.83, -14.57], [-1.443, 2.799, -13.311], [-6.574, 6.724, -13.108], [-7.396, 3.646, -13.137], [-0.501, 8.334, -13.104], [1.681, 5.196, -12.987], [-3.768, 7.892, -12.748], [-4.099, 4.161, -12.661], [0.055, 6.318, -11.531], [-3.927, 9.963, -11.41], [-4.104, 2.07, -11.36], [-0.06, 1.631, -11.388], [-3.994, 6.046, -11.157], [1.99, 6.104, -10.045], [-1.875, 5.943, -9.971], [-2.086, 1.943, -9.906], [-1.998, 10.002, -9.843], [-6.081, 6.043, -9.855], [1.976, 4.093, -8.555], [-1.964, 7.96, -8.509], [-1.97, 3.972, -8.524], [2.014, 8.001, -8.469], [-6.039, 4.011, -8.466], [-4.012, 8.008, -7.137], [-3.998, 4.016, -7.101], [0.006, 8.012, -7.067], [0.014, 4.011, -7.085], [4.005, 8.022, -7.047], [-4.005, 2.011, -5.672], [-4.012, 6.021, -5.683], [-4.009, 10.002, -5.677], [0.005, 2.014, -5.656], [-0.003, 6.008, -5.658], [2.005, 6.015, -4.253], [-2.005, 2.005, -4.253], [-2.005, 6.015, -4.253], [-2.005, 10.024, -4.253], [-6.015, 6.015, -4.253], [2.005, 8.019, -2.835], [-2.005, 4.01, -2.835], [-2.005, 8.019, -2.835], [-6.015, 4.01, -2.835], [2.005, 4.01, -2.835], [-4.01, 8.019, -1.418], [4.01, 8.019, -1.418], [0.0, 4.01, -1.418], [0.0, 8.019, -1.418], [-4.01, 4.01, -1.418], [-4.01, 10.024, 0.0], [0.0, 2.005, 0.0], [0.0, 6.015, 0.0], [-4.01, 2.005, 0.0], [-4.01, 6.015, 0.0], [-2.005, 6.015, 1.418], [-2.005, 10.024, 1.418], [-6.015, 6.015, 1.418], [2.005, 6.015, 1.418], [-2.005, 2.005, 1.418], [-2.005, 8.019, 2.835], [-6.015, 4.01, 2.835], [2.005, 4.01, 2.835], [2.005, 8.019, 2.835], [-2.005, 4.01, 2.835], [0.0, 4.01, 4.253], [0.0, 8.019, 4.253], [-4.01, 4.01, 4.253], [-4.01, 8.019, 4.253], [0.0, 0.0, 4.253], [-0.001, 6.015, 5.68], [-4.007, 2.01, 5.678], [-4.028, 6.0, 5.66], [-3.995, 10.039, 5.66], [-0.006, 2.001, 5.678], [2.032, 6.05, 7.077], [-2.035, 5.979, 7.077], [-6.018, 5.982, 7.101], [-2.004, 10.058, 7.102], [-2.007, 2.005, 7.111], [-2.027, 8.008, 8.425], [-5.999, 8.031, 8.426], [2.051, 8.035, 8.55], [-2.058, 3.995, 8.55], [-6.018, 4.01, 8.608], [-0.032, 7.994, 9.826], [0.026, 4.035, 9.827], [-4.013, 8.02, 9.849], [0.008, 0.039, 10.094], [-4.024, 3.97, 10.094], [-0.004, 6.015, 11.235], [0.322, 2.191, 11.366], [-0.329, 9.838, 11.367], [-4.113, 9.934, 11.397], [-3.913, 6.106, 11.396], [1.894, 5.908, 12.8], [-1.901, 6.12, 12.801], [-5.626, 6.801, 13.048], [-2.398, 9.239, 13.048], [0.644, 8.969, 13.392], [-0.648, 3.058, 13.392], [-6.018, 4.01, 13.494], [1.233, 4.362, 14.7], [-1.235, 7.664, 14.701], [1.602, 7.207, 14.884], [-1.605, 4.822, 14.883], [-4.009, 8.018, 14.961], [-4.407, 5.246, 14.994], [-3.612, 10.792, 14.999], [-7.234, 5.588, 15.026], [-4.798, 2.429, 15.022], [-2.007, 2.005, 15.155], [0.002, 6.015, 16.776], [2.728, 5.617, 16.751], [-2.729, 6.408, 16.753], [-0.293, 3.335, 16.788], [0.287, 8.698, 16.791], [-2.41, 9.207, 16.846], [-5.608, 6.829, 16.844], [3.204, 8.357, 16.856], [-3.211, 3.672, 16.86], [-6.008, 4.009, 16.888], [1.226, 4.443, 18.706], [-1.225, 7.584, 18.713], [-3.625, 10.795, 18.683], [-2.005, 2.009, 18.618], [-4.398, 5.246, 18.692], [-7.246, 5.637, 18.68], [-1.597, 4.803, 18.698], [-4.01, 8.014, 18.648], [1.595, 7.231, 18.691], [-4.781, 2.379, 18.691], [-2.816, 6.4, 20.58], [-5.209, 9.627, 20.576], [0.406, 8.816, 20.574], [-6.025, 4.002, 20.558], [-0.394, 3.213, 20.567], [-5.623, 6.82, 20.564], [0.004, 6.01, 20.58], [-2.412, 9.221, 20.56], [-0.798, 0.406, 20.556], [-3.209, 3.614, 20.569], [-4.028, 8.034, 22.432], [1.64, 7.203, 22.465], [-4.836, 2.425, 22.418], [-7.188, 5.586, 22.435], [-1.606, 4.797, 22.472], [-4.411, 5.233, 22.477], [1.204, 4.419, 22.449], [-1.2, 7.615, 22.416], [-3.629, 10.808, 22.462], [-1.976, 2.007, 22.436]]}}], "notes_on_the_results": {"notes": ["at electron barriers under 0.23 eV the Fermi level is inside r²SCAN's own conduction band, whose electrons may hold the barrier up", "in 1 of its 4 cells the two crystals have mixed, so the interface isn't abrupt: the barrier there is that of the mixed layer found, and not of the contact's own crystal and face, and the interface energy includes the heat of that reaction, as far as this thin cell and short search let it go", "the search could add or remove atoms at the chemical potentials given, as if from a reservoir, and the interface energy includes what that gained; had the two crystals been their only source, with pure elements left over, the same cells would give 0.94 J/m², or less if those elements reacted in turn", "the calculated gap is 0.2 to 0.4 eV narrower than the measured one"]}, "run_times": ["structure search with the learned potential PET-MAD, 4 runs (116 to 169 atoms): 660 to 1,059 s each on 16 vCPUs (AMD EPYC).", "r²SCAN relaxation in our DFT code, 4 runs (116 to 169 atoms): 128 to 381 s each on 16 vCPUs (AMD EPYC).", "r²SCAN single point in our DFT code (116 atoms): 899 s on 16 vCPUs (AMD EPYC).", "r²SCAN single point in our DFT code, 2 runs (129 atoms): 335 to 408 s each on 16 vCPUs (AMD EPYC).", "r²SCAN single point in our DFT code (169 atoms): 250 s on 60 vCPUs (AMD EPYC)."]}